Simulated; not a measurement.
{"material": "amorphous Er₀.₈Ti₀.₂O₀.₉₇N₀.₄₂ on Ge", "family": "amorphous insulators on silicon, germanium and other cubic channels", "design": {"channel": "Ge", "host": "Er", "guest": "Ti", "share": 0.2, "nitrogen": 0.3}, "what": "one periodic stack of amorphous Er₀.₈Ti₀.₂O₀.₉₇N₀.₄₂ and Ge(001), with two interfaces", "formula": "Er43Ti11Ge88N27O62", "method": "A stack is periodic, with two abrupt interfaces on Ge(001), and has no native oxide, interlayer, hydrogen or fixed charge. The insulator has just enough extra anions to take the electrons of the faces' cut bonds. The insulator was melted and quenched between the faces by the learned potential PET-MAD, with every mass set to 25 u, under restraints that keep the channel whole, its back bonds free of anions, the anions apart and the film unpolarised. Then r²SCAN relaxed it for up to about eight steps at one k-point, with the channel's inner planes held, and lined up the two sides by the potentials at their atoms. The insulator's edges are medians over 6 cells of the glass alone, which PET-MAD quenched and r²SCAN relaxed. They are from PBE0 with 1/ε∞ of exact exchange, in one snapshot of PET-MAD's zero-point and 300 K vibrations. The channel's edges are HSE06's at r²SCAN's lattice, with the valence edge raised as spin–orbit coupling raises r²SCAN's. The code is our DFT code, but for the channel's lattice and spin–orbit shift and the glass's ε∞, which are VASP's.", "check_against_measurements": {"summary": "This method failed its check, against internal photoemission from one group on 12 channels and photoemission from seven groups on silicon. Between channels, a change in the insulator's conduction edge over the channel's valence edge was 0.68 eV off (root mean square), where 0.5 was allowed and predicting no change gives 0.70. A change of insulator was 0.69 eV off for electrons, against 0.64, and 0.87 for holes, against 0.92. Without silica, both were about twice as far off as predicting no change. Against internal photoemission, the conduction edges of insulators other than silica lay 0.5 eV too low on silicon, on average, and 0.5 eV too high on germanium. Barriers for holes were 0.7 eV too high on average, and Al₂O₃'s and HfO₂'s on silicon 0.9 to 2.3 eV too high. Nine of the alloy channels weren't compared, SiGe among them. The channel's gap, which the barrier for electrons subtracts, is unchecked, as are the density, the permittivity and the bonds.", "properties": {}}, "known_limit": "Where our DFT code holds a lanthanide's 4f shell in the core, it uses pslibrary's PAW files with an added f projector. That projector was set by agreement with VASP, so a repeat in VASP isn't wholly independent.", "caveats": ["The potential feels no long-range field, and it sets where the ions near the interface end up, and so the interface's dipole. Melting eight pairs again in r²SCAN moved their mean barriers by up to 0.7 eV, and the standard errors leave that out.", "A stack has a gap if r²SCAN gives it over 0.3 eV at its one k-point. The others are averaged in, and the mean is unsound if they are the majority.", "The learned potential treated Er as Y. DFT has Er with its 4f shell in the core, so the edges leave out any 4f levels.", "By our own rule, a cell is partly crystallised if its cations' strongest Bragg peak is over half a perfect crystal's. Glassy ones have 0.15 to 0.4 of it, and some lie between.", "The hybrid's gaps of these glasses can miss those of real films by about 2 eV either way. Silica's is 9.9 eV against a measured 8.9 (Afanas'ev and Stesmans, 2000)."], "this_stack": {"electron_barrier_ev": null, "hole_barrier_ev": null, "r2scan_gap_at_one_k_point_ev": 0.015}, "mean_of_all_stacks": {"electron_barrier_ev": null, "hole_barrier_ev": null, "percent_with_a_gap": 40.0}, "partly_crystallised": false, "strongest_bragg_peak_of_the_cations": 0.295, "mean_atom_of_the_channel_faces": {"bonds_to_insulator_anions": 1.812, "bonds_to_insulator_cations": 0.062, "bonds_along_the_face": 0.0, "share_with_under_four_bonds": 0.25}, "largest_force_left_ev_angstrom": 0.24, "quench_ps": 13.8, "structure_from_learned_potential": {"lattice_angstrom": [[11.361, 0.0, 0.0], [0.0, 11.361, 0.0], [0.0, 0.0, 32.926]], "sites_fractional": [["Ge", 0.0172, 0.0441, 0.434], ["Ge", 0.2492, 0.231, 0.4242], ["Ge", 0.0376, 0.5168, 0.4324], ["Ge", 0.2472, 0.7482, 0.4297], ["Ge", 0.5198, 0.022, 0.4306], ["Ge", 0.7241, 0.2446, 0.4254], ["Ge", 0.5045, 0.5005, 0.4297], ["Ge", 0.71, 0.7152, 0.4435], ["Ge", 0.1356, 0.378, 0.386], ["Ge", 0.3802, 0.1144, 0.3834], ["Ge", 0.1205, 0.8871, 0.3921], ["Ge", 0.3833, 0.6298, 0.3871], ["Ge", 0.6171, 0.3813, 0.3832], ["Ge", 0.871, 0.1292, 0.3873], ["Ge", 0.6334, 0.8681, 0.3935], ["Ge", 0.8692, 0.627, 0.3955], ["Ge", 0.0, 0.2543, 0.3454], ["Ge", 0.2463, 0.9953, 0.3444], ["Ge", 0.9968, 0.7514, 0.3492], ["Ge", 0.2562, 0.5064, 0.3442], ["Ge", 0.4983, 0.2492, 0.3431], ["Ge", 0.7509, 0.9958, 0.3465], ["Ge", 0.5049, 0.7576, 0.3458], ["Ge", 0.7564, 0.5038, 0.3461], ["Ge", 0.125, 0.125, 0.3019], ["Ge", 0.375, 0.375, 0.3019], ["Ge", 0.125, 0.625, 0.3019], ["Ge", 0.375, 0.875, 0.3019], ["Ge", 0.625, 0.125, 0.3019], ["Ge", 0.875, 0.375, 0.3019], ["Ge", 0.625, 0.625, 0.3019], ["Ge", 0.875, 0.875, 0.3019], ["Ge", 0.0, 0.0, 0.2588], ["Ge", 0.25, 0.25, 0.2588], ["Ge", 0.0, 0.5, 0.2588], ["Ge", 0.25, 0.75, 0.2588], ["Ge", 0.5, 0.0, 0.2588], ["Ge", 0.75, 0.25, 0.2588], ["Ge", 0.5, 0.5, 0.2588], ["Ge", 0.75, 0.75, 0.2588], ["Ge", 0.125, 0.375, 0.2157], ["Ge", 0.375, 0.125, 0.2157], ["Ge", 0.125, 0.875, 0.2157], ["Ge", 0.375, 0.625, 0.2157], ["Ge", 0.625, 0.375, 0.2157], ["Ge", 0.875, 0.125, 0.2157], ["Ge", 0.625, 0.875, 0.2157], ["Ge", 0.875, 0.625, 0.2157], ["Ge", 0.0, 0.25, 0.1725], ["Ge", 0.25, 0.0, 0.1725], ["Ge", 0.0, 0.75, 0.1725], ["Ge", 0.25, 0.5, 0.1725], ["Ge", 0.5, 0.25, 0.1725], ["Ge", 0.75, 0.0, 0.1725], ["Ge", 0.5, 0.75, 0.1725], ["Ge", 0.75, 0.5, 0.1725], ["Ge", 0.125, 0.125, 0.1294], ["Ge", 0.375, 0.375, 0.1294], ["Ge", 0.125, 0.625, 0.1294], ["Ge", 0.375, 0.875, 0.1294], ["Ge", 0.625, 0.125, 0.1294], ["Ge", 0.875, 0.375, 0.1294], ["Ge", 0.625, 0.625, 0.1294], ["Ge", 0.875, 0.875, 0.1294], ["Ge", 0.9996, 0.0007, 0.0842], ["Ge", 0.246, 0.2604, 0.0843], ["Ge", 0.0037, 0.5007, 0.0847], ["Ge", 0.25, 0.7524, 0.0828], ["Ge", 0.4996, 0.0041, 0.0835], ["Ge", 0.7466, 0.2531, 0.0828], ["Ge", 0.5042, 0.4962, 0.0867], ["Ge", 0.7468, 0.7571, 0.085], ["Ge", 0.1451, 0.4059, 0.036], ["Ge", 0.3782, 0.1433, 0.0419], ["Ge", 0.1316, 0.8891, 0.0381], ["Ge", 0.3949, 0.6323, 0.044], ["Ge", 0.6252, 0.3821, 0.0391], ["Ge", 0.8733, 0.1254, 0.0384], ["Ge", 0.629, 0.8857, 0.038], ["Ge", 0.8824, 0.6359, 0.0447], ["Ge", 0.0389, 0.2353, 0.0096], ["Ge", 0.2371, 0.0471, 0.9962], ["Ge", 0.987, 0.7727, 0.9982], ["Ge", 0.3203, 0.511, 0.9868], ["Ge", 0.4854, 0.2681, 0.9902], ["Ge", 0.7732, 0.9888, 0.9863], ["Ge", 0.5189, 0.7401, 0.9943], ["Ge", 0.7489, 0.5329, 0.9993], ["O", 0.6692, 0.6167, 0.6993], ["Er", 0.6797, 0.4081, 0.5868], ["Er", 0.3401, 0.4147, 0.8848], ["Er", 0.6499, 0.7581, 0.5534], ["O", 0.6467, 0.919, 0.7756], ["O", 0.1613, 0.5088, 0.7596], ["O", 0.7247, 0.6499, 0.7918], ["Er", 0.5359, 0.0244, 0.7311], ["Er", 0.1947, 0.3297, 0.5155], ["O", 0.4119, 0.3491, 0.8266], ["O", 0.4202, 0.6111, 0.7364], ["O", 0.9447, 0.1262, 0.7387], ["O", 0.8514, 0.3769, 0.5467], ["O", 0.3279, 0.2814, 0.4668], ["Er", 0.6846, 0.1933, 0.8944], ["Er", 0.0905, 0.4807, 0.6914], ["Er", 0.4804, 0.5326, 0.5171], ["N", 0.4067, 0.3916, 0.9634], ["N", 0.6356, 0.6363, 0.9736], ["Er", 0.9167, 0.8545, 0.519], ["Ti", 0.5896, 0.3089, 0.7555], ["O", 0.4673, 0.7313, 0.5312], ["Er", 0.5936, 0.4601, 0.9362], ["O", 0.0915, 0.9642, 0.6], ["O", 0.3104, 0.1905, 0.5429], ["O", 0.4916, 0.7467, 0.8146], ["N", 0.6191, 0.5875, 0.4551], ["O", 0.6606, 0.0395, 0.623], ["Er", 0.7827, 0.0743, 0.7784], ["Er", 0.7971, 0.5081, 0.7496], ["O", 0.5396, 0.1575, 0.7809], ["Er", 0.3166, 0.2301, 0.6792], ["Ti", 0.3984, 0.8774, 0.5186], ["Er", 0.9732, 0.2812, 0.7803], ["O", 0.6595, 0.3823, 0.8784], ["Er", 0.7407, 0.7602, 0.9236], ["Er", 0.093, 0.2461, 0.9081], ["N", 0.729, 0.9968, 0.9334], ["N", 0.4871, 0.8513, 0.704], ["O", 0.945, 0.0198, 0.481], ["N", 0.9487, 0.6665, 0.7357], ["O", 0.5411, 0.3603, 0.5331], ["O", 0.3093, 0.8619, 0.6384], ["O", 0.9457, 0.386, 0.72], ["Er", 0.0954, 0.4817, 0.8336], ["N", 0.8023, 0.9242, 0.5662], ["O", 0.8591, 0.8516, 0.9783], ["Er", 0.6048, 0.9026, 0.8431], ["O", 0.0384, 0.4677, 0.4842], ["N", 0.7762, 0.2838, 0.6272], ["O", 0.113, 0.6694, 0.6668], ["Ti", 0.0999, 0.0544, 0.6555], ["Ti", 0.116, 0.1073, 0.8304], ["Er", 0.8306, 0.5336, 0.5081], ["Er", 0.2585, 0.5255, 0.6109], ["N", 0.2957, 0.7848, 0.8871], ["N", 0.7918, 0.4535, 0.9546], ["Er", 0.982, 0.6358, 0.6066], ["O", 0.7801, 0.5689, 0.6158], ["O", 0.3871, 0.6119, 0.6489], ["Er", 0.8707, 0.2035, 0.516], ["O", 0.0824, 0.0547, 0.8886], ["Ti", 0.0021, 0.7663, 0.6928], ["O", 0.6041, 0.1515, 0.4481], ["Er", 0.3539, 0.4653, 0.7751], ["O", 0.9131, 0.4742, 0.8037], ["O", 0.19, 0.106, 0.7013], ["O", 0.1553, 0.4328, 0.9001], ["N", 0.1667, 0.7018, 0.5811], ["O", 0.1336, 0.6423, 0.4445], ["O", 0.2833, 0.5429, 0.8355], ["Er", 0.6107, 0.2194, 0.657], ["O", 0.5444, 0.939, 0.5522], ["O", 0.725, 0.0664, 0.8447], ["N", 0.3014, 0.6094, 0.9443], ["O", 0.4838, 0.5645, 0.8919], ["O", 0.6656, 0.5681, 0.5427], ["O", 0.1763, 0.1914, 0.7846], ["Er", 0.1626, 0.6341, 0.5179], ["N", 0.7734, 0.7598, 0.4906], ["N", 0.9743, 0.0499, 0.8119], ["N", 0.1806, 0.794, 0.7452], ["O", 0.3291, 0.9955, 0.956], ["Er", 0.6016, 0.5571, 0.8373], ["O", 0.6294, 0.7735, 0.621], ["O", 0.4469, 0.9952, 0.4777], ["Er", 0.8577, 0.9644, 0.6382], ["O", 0.742, 0.6086, 0.879], ["Ti", 0.2125, 0.8515, 0.5945], ["N", 0.1305, 0.1545, 0.9747], ["Er", 0.318, 0.7408, 0.6949], ["O", 0.7006, 0.0994, 0.7082], ["Er", 0.494, 0.9165, 0.6413], ["Er", 0.1403, 0.6511, 0.906], ["Er", 0.8807, 0.6804, 0.8318], ["Er", 0.8496, 0.4337, 0.8924], ["O", 0.6748, 0.3548, 0.7072], ["Er", 0.1017, 0.0028, 0.7488], ["Er", 0.5775, 0.7354, 0.7522], ["O", 0.2573, 0.4095, 0.6697], ["Ti", 0.7322, 0.6804, 0.651], ["Er", 0.2697, 0.989, 0.8911], ["N", 0.0645, 0.1999, 0.5487], ["N", 0.4455, 0.3276, 0.7268], ["O", 0.9593, 0.6608, 0.536], ["O", 0.6863, 0.1512, 0.5338], ["N", 0.5606, 0.2003, 0.9484], ["O", 0.9778, 0.5703, 0.8784], ["N", 0.2429, 0.9868, 0.8215], ["Er", 0.2821, 0.7818, 0.8174], ["O", 0.4758, 0.0326, 0.8745], ["O", 0.5595, 0.8128, 0.9058], ["Er", 0.848, 0.2357, 0.6954], ["O", 0.5274, 0.3762, 0.6302], ["Ti", 0.0928, 0.6682, 0.7657], ["O", 0.2665, 0.201, 0.8777], ["O", 0.5958, 0.4558, 0.7792], ["N", 0.0865, 0.6988, 0.8209], ["O", 0.8068, 0.8389, 0.865], ["N", 0.0584, 0.4655, 0.6207], ["O", 0.8088, 0.3071, 0.4645], ["Er", 0.523, 0.9983, 0.9398], ["Er", 0.4833, 0.1999, 0.5105], ["N", 0.2825, 0.4933, 0.5373], ["O", 0.0326, 0.724, 0.9512], ["Ti", 0.4122, 0.7061, 0.9149], ["Ti", 0.6754, 0.0245, 0.5679], ["O", 0.4607, 0.0961, 0.6702], ["O", 0.2184, 0.1539, 0.6214], ["O", 0.126, 0.1537, 0.4479], ["O", 0.7756, 0.2663, 0.7732], ["Ti", 0.1899, 0.1071, 0.5694], ["Er", 0.3753, 0.1653, 0.8206], ["Er", 0.9651, 0.302, 0.6035], ["N", 0.2842, 0.9374, 0.5503], ["Er", 0.8915, 0.015, 0.8765], ["O", 0.8747, 0.2241, 0.9], ["O", 0.0499, 0.2859, 0.8429], ["N", 0.8746, 0.764, 0.6519], ["Er", 0.4992, 0.4913, 0.6844], ["N", 0.9674, 0.1374, 0.6464], ["N", 0.0224, 0.9305, 0.6863], ["O", 0.2852, 0.7796, 0.4809]]}, "structure_after_r2scan": {"lattice_angstrom": [[11.361, 0.0, 0.0], [0.0, 11.361, 0.0], [0.0, 0.0, 32.926]], "sites_fractional": [["Ge", 0.0155, 0.039, 0.4384], ["Ge", 0.2433, 0.2292, 0.4274], ["Ge", 0.0287, 0.5081, 0.4343], ["Ge", 0.2387, 0.7363, 0.4335], ["Ge", 0.5134, 0.0196, 0.4337], ["Ge", 0.7172, 0.2414, 0.4287], ["Ge", 0.5234, 0.5072, 0.4384], ["Ge", 0.715, 0.7263, 0.4454], ["Ge", 0.1336, 0.3765, 0.3872], ["Ge", 0.3752, 0.1135, 0.3856], ["Ge", 0.1196, 0.8815, 0.3947], ["Ge", 0.3874, 0.6247, 0.3925], ["Ge", 0.6105, 0.3778, 0.3866], ["Ge", 0.8703, 0.1273, 0.3909], ["Ge", 0.6275, 0.8685, 0.394], ["Ge", 0.8667, 0.6235, 0.3963], ["Ge", 0.9979, 0.2517, 0.3463], ["Ge", 0.2434, 0.9927, 0.3454], ["Ge", 0.9958, 0.7486, 0.3491], ["Ge", 0.2581, 0.5065, 0.3459], ["Ge", 0.4953, 0.247, 0.3441], ["Ge", 0.7507, 0.9968, 0.3473], ["Ge", 0.4993, 0.7531, 0.3465], ["Ge", 0.7505, 0.4995, 0.3472], ["Ge", 0.125, 0.125, 0.3019], ["Ge", 0.375, 0.375, 0.3019], ["Ge", 0.125, 0.625, 0.3019], ["Ge", 0.375, 0.875, 0.3019], ["Ge", 0.625, 0.125, 0.3019], ["Ge", 0.875, 0.375, 0.3019], ["Ge", 0.625, 0.625, 0.3019], ["Ge", 0.875, 0.875, 0.3019], ["Ge", 0.0, 0.0, 0.2588], ["Ge", 0.25, 0.25, 0.2588], ["Ge", 0.0, 0.5, 0.2588], ["Ge", 0.25, 0.75, 0.2588], ["Ge", 0.5, 0.0, 0.2588], ["Ge", 0.75, 0.25, 0.2588], ["Ge", 0.5, 0.5, 0.2588], ["Ge", 0.75, 0.75, 0.2588], ["Ge", 0.125, 0.375, 0.2157], ["Ge", 0.375, 0.125, 0.2157], ["Ge", 0.125, 0.875, 0.2157], ["Ge", 0.375, 0.625, 0.2157], ["Ge", 0.625, 0.375, 0.2157], ["Ge", 0.875, 0.125, 0.2157], ["Ge", 0.625, 0.875, 0.2157], ["Ge", 0.875, 0.625, 0.2157], ["Ge", 0.0, 0.25, 0.1725], ["Ge", 0.25, 0.0, 0.1725], ["Ge", 0.0, 0.75, 0.1725], ["Ge", 0.25, 0.5, 0.1725], ["Ge", 0.5, 0.25, 0.1725], ["Ge", 0.75, 0.0, 0.1725], ["Ge", 0.5, 0.75, 0.1725], ["Ge", 0.75, 0.5, 0.1725], ["Ge", 0.125, 0.125, 0.1294], ["Ge", 0.375, 0.375, 0.1294], ["Ge", 0.125, 0.625, 0.1294], ["Ge", 0.375, 0.875, 0.1294], ["Ge", 0.625, 0.125, 0.1294], ["Ge", 0.875, 0.375, 0.1294], ["Ge", 0.625, 0.625, 0.1294], ["Ge", 0.875, 0.875, 0.1294], ["Ge", 0.0015, 0.9983, 0.0844], ["Ge", 0.2483, 0.2563, 0.0846], ["Ge", 0.0075, 0.4961, 0.0855], ["Ge", 0.2483, 0.7526, 0.0835], ["Ge", 0.4962, 0.0057, 0.0841], ["Ge", 0.7498, 0.247, 0.0838], ["Ge", 0.5091, 0.4901, 0.0869], ["Ge", 0.7526, 0.7477, 0.0849], ["Ge", 0.1474, 0.4003, 0.0361], ["Ge", 0.376, 0.1406, 0.0403], ["Ge", 0.1284, 0.8843, 0.0374], ["Ge", 0.383, 0.6178, 0.0454], ["Ge", 0.6259, 0.3687, 0.0393], ["Ge", 0.8753, 0.1202, 0.0381], ["Ge", 0.635, 0.8896, 0.0408], ["Ge", 0.8831, 0.6205, 0.0435], ["Ge", 0.041, 0.2315, 0.009], ["Ge", 0.2342, 0.0409, 0.9959], ["Ge", 0.9854, 0.7611, 0.9995], ["Ge", 0.3259, 0.5049, 0.985], ["Ge", 0.4882, 0.264, 0.9893], ["Ge", 0.7741, 0.9784, 0.9873], ["Ge", 0.553, 0.7077, 0.0121], ["Ge", 0.7575, 0.5004, 0.9994], ["O", 0.6475, 0.6015, 0.7016], ["Er", 0.6647, 0.4003, 0.5864], ["Er", 0.3374, 0.4013, 0.8784], ["Er", 0.6354, 0.7327, 0.5569], ["O", 0.63, 0.9111, 0.7785], ["O", 0.1348, 0.4989, 0.7625], ["O", 0.7168, 0.649, 0.7953], ["Er", 0.5395, 0.0121, 0.7296], ["Er", 0.1753, 0.3197, 0.5166], ["O", 0.3941, 0.3425, 0.8186], ["O", 0.4053, 0.6128, 0.7388], ["O", 0.9372, 0.1156, 0.7416], ["O", 0.8331, 0.3613, 0.5506], ["O", 0.3215, 0.2803, 0.4711], ["Er", 0.6674, 0.1798, 0.8935], ["Er", 0.0557, 0.4773, 0.6932], ["Er", 0.445, 0.5106, 0.5258], ["N", 0.4176, 0.3921, 0.9622], ["N", 0.6439, 0.622, 0.979], ["Er", 0.8942, 0.8456, 0.5219], ["Ti", 0.5419, 0.3039, 0.7565], ["O", 0.4553, 0.7057, 0.5353], ["Er", 0.5966, 0.4674, 0.931], ["O", 0.0885, 0.9684, 0.601], ["O", 0.2914, 0.1816, 0.5443], ["O", 0.4906, 0.7291, 0.8187], ["N", 0.6688, 0.5725, 0.4503], ["O", 0.633, 0.0344, 0.6222], ["Er", 0.7847, 0.0491, 0.781], ["Er", 0.785, 0.5096, 0.7544], ["O", 0.494, 0.1476, 0.7742], ["Er", 0.2892, 0.2253, 0.6802], ["Ti", 0.3934, 0.8589, 0.5212], ["Er", 0.9565, 0.2738, 0.7826], ["O", 0.6501, 0.3655, 0.8782], ["Er", 0.7281, 0.7541, 0.9277], ["Er", 0.1005, 0.2373, 0.9049], ["N", 0.7211, 0.9784, 0.9357], ["N", 0.4747, 0.8437, 0.7054], ["O", 0.9417, 0.0103, 0.4855], ["N", 0.9323, 0.6536, 0.7354], ["O", 0.5176, 0.3414, 0.5406], ["O", 0.2934, 0.8478, 0.6409], ["O", 0.9176, 0.3778, 0.7247], ["Er", 0.0796, 0.475, 0.8357], ["N", 0.7914, 0.8991, 0.5734], ["O", 0.8543, 0.8377, 0.9805], ["Er", 0.5997, 0.8888, 0.8437], ["O", 0.0244, 0.4527, 0.4857], ["N", 0.7656, 0.2796, 0.6335], ["O", 0.0983, 0.6599, 0.6685], ["Ti", 0.0689, 0.0495, 0.6556], ["Ti", 0.0964, 0.0734, 0.8311], ["Er", 0.8095, 0.5037, 0.5056], ["Er", 0.2161, 0.5249, 0.6158], ["N", 0.2814, 0.7758, 0.8854], ["N", 0.787, 0.4312, 0.9522], ["Er", 0.9467, 0.6336, 0.6045], ["O", 0.7451, 0.5728, 0.6123], ["O", 0.3572, 0.5952, 0.6534], ["Er", 0.8607, 0.1922, 0.5176], ["O", 0.0765, 0.0472, 0.8886], ["Ti", 0.9823, 0.7543, 0.692], ["O", 0.5964, 0.1494, 0.4518], ["Er", 0.324, 0.4738, 0.774], ["O", 0.8893, 0.4678, 0.8093], ["O", 0.1671, 0.0979, 0.7008], ["O", 0.1598, 0.4238, 0.8999], ["N", 0.1325, 0.6995, 0.5824], ["O", 0.1228, 0.6317, 0.4485], ["O", 0.2673, 0.5346, 0.8358], ["Er", 0.5902, 0.209, 0.6544], ["O", 0.5371, 0.9132, 0.5526], ["O", 0.7151, 0.049, 0.8461], ["N", 0.2991, 0.6166, 0.9475], ["O", 0.4686, 0.551, 0.8884], ["O", 0.646, 0.544, 0.5396], ["O", 0.1488, 0.1747, 0.7862], ["Er", 0.1365, 0.6233, 0.5204], ["N", 0.7368, 0.7829, 0.4947], ["N", 0.9576, 0.0115, 0.8146], ["N", 0.1696, 0.7811, 0.7496], ["O", 0.3224, 0.9811, 0.9559], ["Er", 0.5902, 0.5539, 0.8349], ["O", 0.6031, 0.7691, 0.6245], ["O", 0.4393, 0.9886, 0.4804], ["Er", 0.8139, 0.9594, 0.6509], ["O", 0.7179, 0.5953, 0.8845], ["Ti", 0.1975, 0.8442, 0.5959], ["N", 0.1322, 0.1521, 0.9741], ["Er", 0.3021, 0.7337, 0.6968], ["O", 0.7115, 0.0508, 0.7025], ["Er", 0.4725, 0.9108, 0.6428], ["Er", 0.1332, 0.6368, 0.9072], ["Er", 0.8669, 0.6662, 0.8387], ["Er", 0.8418, 0.4055, 0.8891], ["O", 0.639, 0.3004, 0.7109], ["Er", 0.0846, 0.9936, 0.747], ["Er", 0.5611, 0.7269, 0.7538], ["O", 0.2123, 0.3961, 0.6703], ["Ti", 0.7044, 0.6732, 0.6529], ["Er", 0.2755, 0.9818, 0.8892], ["N", 0.0468, 0.1993, 0.5516], ["N", 0.4068, 0.3437, 0.7281], ["O", 0.9292, 0.646, 0.5341], ["O", 0.691, 0.1311, 0.537], ["N", 0.5526, 0.1818, 0.9492], ["O", 0.9663, 0.5524, 0.8829], ["N", 0.2318, 0.9733, 0.8222], ["Er", 0.2582, 0.775, 0.8166], ["O", 0.4751, 0.0033, 0.88], ["O", 0.5387, 0.7919, 0.921], ["Er", 0.824, 0.2216, 0.7016], ["O", 0.5251, 0.3749, 0.6334], ["Ti", 0.0723, 0.6612, 0.7677], ["O", 0.2672, 0.1951, 0.875], ["O", 0.5936, 0.4502, 0.7782], ["N", 0.0665, 0.6872, 0.8238], ["O", 0.7877, 0.8252, 0.8695], ["N", 0.0175, 0.468, 0.6238], ["O", 0.7929, 0.3073, 0.4702], ["Er", 0.5158, 0.9891, 0.9427], ["Er", 0.4574, 0.1895, 0.5116], ["N", 0.2523, 0.4827, 0.5436], ["O", 0.032, 0.7126, 0.9526], ["Ti", 0.3994, 0.6955, 0.9103], ["Ti", 0.6662, 0.001, 0.5686], ["O", 0.444, 0.0941, 0.6741], ["O", 0.1886, 0.164, 0.6241], ["O", 0.121, 0.1536, 0.4529], ["O", 0.7723, 0.233, 0.7775], ["Ti", 0.169, 0.1065, 0.5729], ["Er", 0.3314, 0.1661, 0.8098], ["Er", 0.9468, 0.2986, 0.6055], ["N", 0.2845, 0.921, 0.5543], ["Er", 0.8763, 0.0066, 0.8798], ["O", 0.8559, 0.2042, 0.8993], ["O", 0.0286, 0.2863, 0.8458], ["N", 0.8483, 0.752, 0.6556], ["Er", 0.4795, 0.4897, 0.6857], ["N", 0.9289, 0.1265, 0.6476], ["N", 0.0026, 0.9216, 0.687], ["O", 0.2727, 0.7636, 0.4854]]}, "definitions": "The barrier for holes is the channel's valence edge less the insulator's, and that for electrons is the insulator's conduction edge less the channel's. By our own rule, the glass's valence edge passes over one filled level for every 20 anions, which in oxides usually puts it 0.2 to 0.7 eV under the highest, and with nitrogen can put it further. Its conduction edge passes over up to as many empty levels that are spread over fewer than ten atoms.", "notes_on_the_results": {"why_null": "Most of this design's stacks have no gap, so charge can cross their interfaces and pin the line-up. The mean barriers are left null, as are those of each stack with no gap."}, "run_times": ["r²SCAN and HSE06 on the channel's crystal in our DFT code (8 atoms): 44 s on 16 vCPUs (Intel Xeon).", "melt, quench and vibrations of the glass with PET-MAD, 6 runs (103 atoms): 1,986 to 2,089 s each on 4 vCPUs (AMD EPYC).", "r²SCAN relaxation of the glass in our DFT code, 6 runs (103 atoms): 227 to 1,022 s each on 16 vCPUs (AMD EPYC, Intel Xeon).", "levels of the glass in our DFT code, once with HSE06 and twice with dielectric-dependent PBE0, 6 runs (103 atoms): 323 to 1,323 s each on 16 vCPUs (AMD EPYC, Intel Xeon).", "melt and quench of the insulator on the channel with PET-MAD, 10 runs (231 atoms): 591 to 1,296 s each on 16 vCPUs (AMD EPYC, Intel Xeon).", "r²SCAN relaxation of the stack in our DFT code, 10 runs (231 atoms): 467 to 836 s each on 16 vCPUs (AMD EPYC, Intel Xeon)."]}